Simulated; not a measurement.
{"formula": "Ca2Pd3Sn2", "space_group": "R3m", "property": "Bader charges", "method": {"name": "r²SCAN, with Bader's analysis of the density", "program": "our DFT code", "known_error": "In our tests on over 100 crystals, our DFT code's and VASP's mean charges of an element differed by 0.01 e in the median, and by about 0.3 e at most, in perchlorates, where our DFT code's match a calculation with all the electrons."}, "notes": ["Sites are numbered by element in the order of the structure's list, and are given only where an element's atoms differ by 0.05 e or more.", "A Bader charge is not an oxidation state: in a salt it's usually smaller, and in an alloy it also counts how the atoms share the space.", "Our own script averages the atoms' charges, and gives any maximum of the density on a bond between two like atoms of a non-metal or metalloid to those atoms.", "Electrons between the atoms, as in an electride, count as an atom's unless the density has a maximum there.", "The values leave out spin–orbit coupling."], "structure": {"cell": {"a": 4.732, "c": 23.132}, "sites": [["Ca", "3a", 0, 0, 0], ["Ca", "3a", 0, 0, 0.489], ["Pd", "3a", 0, 0, 0.1244], ["Pd", "3a", 0, 0, 0.6143], ["Pd", "3a", 0, 0, 0.8717], ["Sn", "3a", 0, 0, 0.2446], ["Sn", "3a", 0, 0, 0.7471]], "relaxed_in": "r²SCAN", "starting_structure": "a calculated one from the Open Quantum Materials Database"}, "values": {"mean_charges_e": {"Ca": 1.37, "Pd": -0.86, "Sn": -0.07}, "charges_of_unlike_sites_e": {"Ca1": 1.39, "Ca2": 1.34, "Pd1": -1.0, "Pd2": -0.89, "Pd3": -0.7, "Sn1": 0.13, "Sn2": -0.27}, "mean_basin_volumes_Å3": {"Ca": 13.0, "Pd": 23.0, "Sn": 27.3}}, "ground_state": {"method": "r²SCAN", "program": "our DFT code", "energy_above_hull_meV_per_atom": 81, "magnetic_order": "none"}, "run_times": {"this_property": ["Our DFT code, r²SCAN single point with Bader charges (7 atoms, 784 k-points): 32 s on 4 vCPUs (AMD EPYC)."]}}